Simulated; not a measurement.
{"formula": "Ti2Pd3Au2", "space_group": "C2/m", "property": "optical response and colour of a metal", "method": {"name": "r²SCAN", "program": "dft", "known_error": "In our tests on 21 metals, its reflectance near 633 nm missed the measured one by 4 percentage points in the median, but by 19 to 28 in copper, TiN and AuAl₂, and in an earlier test by 38 in VN."}, "notes": ["The spectrum is that of independent particles, without local fields or spin–orbit coupling. The free electrons' damping isn't calculated, but taken as 0.1 eV. The transitions between bands are smeared by 0.1 eV, and their lifetimes, which would smooth peaks and dips, are left out.", "A reflectance is a flat surface's at normal incidence, and the colour is that of its mirror reflection in daylight. They and ε are means over polarisations. The film is free-standing and has that mean ε, and the sunlight is AM1.5G. The sphere is far smaller than the wavelength, and a value for a range is a mean over photon energy. The dip is the lowest clear local minimum from 390 to 750 nm, and its place is only rough.", "r²SCAN puts the filled d bands of Au too high, so any transitions from them begin too low, in a true metal by some tenths of an eV.", "The lowest plasmon is taken as the first energy at which ε₁ rises through zero with an ε₂ under 2, or under 5 if that zero is sharp. The strongest peak of energy loss can lie far higher. Over 8 eV ε₁ often grazes zero, so the plasmon can be many eV wide, and another zero could have counted. Its energy hasn't been tested against measurement."], "values": {"unscreened_plasma_energy_of_free_electrons_eV": 3.26, "least_unscreened_plasma_energy_over_polarisations_eV": 2.89, "polarisation_of_plasmon_and_onset": "in the direction in which the crystal conducts best", "lowest_plasmon_eV": 10.71, "interband_onset_eV": null, "reflectance_percent": {"450 nm": 51, "550 nm": 53, "633 nm": 53, "650 nm": 53}, "permittivity_at_633_nm": {"ε1": 6.8, "ε2": 24}, "dip_in_reflectance": {"wavelength_nm": 480, "reflectance_percent": 51}, "interband_ε2": {"0.5 eV": 45, "0.75 eV": 41, "1 eV": 35, "1.25 eV": 30, "1.5 eV": 26, "2 eV": 24, "3 eV": 24, "5 eV": 6.8}, "colour_CIELAB": {"L*": 78, "a*": 0, "b*": 1, "C*": 1}, "sunlight_absorbed_by_an_opaque_piece_percent": 44, "daylight_through_a_10_nm_film_percent": 19, "width_of_hyperbolic_range_eV": 0.0, "absorption_of_a_small_sphere_in_water_um2_per_um3": {"400 to 700 nm": 10, "700 to 1350 nm": 4.4}, "mean_interband_ε2_from_800_to_2500_nm": 34}, "structure": {"cell": {"a": 8.827, "b": 3.969, "c": 6.464, "beta": 101.87}, "sites": [["Ti", "4i", 0.2993, 0, 0.8267], ["Pd", "2a", 0, 0, 0], ["Pd", "4i", 0.1401, 0, 0.4256], ["Au", "4i", 0.4113, 0, 0.2604]], "relaxed_in": "r²SCAN", "starting_structure": "a calculated one from the Alexandria database"}, "ground_state": {"method": "r²SCAN", "program": "dft", "energy_above_hull_meV_per_atom": 84, "magnetic_order": "none"}, "notes_on_the_results": {"notes": ["The free electrons' plasma energy is 3.26 eV (3.5 at 33° from c, 3.4 along b and 2.9 at 21° from a). The plasmon is given for light polarised in the direction in which the crystal conducts best. That polarisation's ε₁ first rises through zero at 0.97 eV, but with an ε₂ of 31 that is too damped to count as a plasmon. The lowest zero that is sharp, or has little loss, is the plasmon at 10.71 eV.", "Up to 8 eV, the mean ε₂ of the transitions between bands has a local peak of 26 at 3.3 eV. For light polarised in the direction in which the crystal conducts best, the ε₂ of the transitions between bands is already over 1 at 0.3 eV, the lowest energy that is looked at, so no onset is given. A clear window, in which it stays under 1 just above the plasmon, is looked for only where the plasmon lies under 5 eV.", "At 633 nm, depending on the polarisation, the reflectance runs from 52 to 55%, a contrast of 3 points.", "The absorption of a small sphere of it in water has no strong, clear peak between 0.5 and 5 eV, but rises to 76 μm² per μm³ by 5 eV. The sphere's plasmon needs ε₁ near −3.5 and a small ε₂.", "From 0.45 eV to 0.98 eV, ε₁ is negative for one polarisation and positive for another, and that is the widest of several such stretches. But to count as hyperbolic it has to be larger in size than ε₂ in both, and no such range is 0.05 eV wide. Within that stretch it comes nearest at 0.56 eV, where ε is −12 + 50i at 31° from c and 10 + 46i at 19° from a."]}, "run_times": {"this_property": ["r²SCAN single point with independent-particle optics (7 atoms, 576 k-points, 118 bands, k·p interpolation between the k-points): 2.7 min on 4 vCPUs (Intel Xeon)."]}}